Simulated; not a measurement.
{"formula": "LaAlO3", "space_group": "R-3c", "property": "band gap's change with temperature", "method": {"name": "the non-adiabatic theory of Allen, Heine and Cardona, with r²SCAN's electrons and harmonic phonons from displaced atoms in a supercell", "program": "VASP 6.6.1, with our DFT code for the Born charges, the electronic permittivity and the expansion's effect on the gap; UPET 0.3.1 for the learned potentials; phonopy 4.13.0 to test the phonons; and our own scripts for the force constants, the longest polar waves, Fröhlich's estimate and the expansion", "known_error": "In our tests on tetrahedral group IV, III–V and II–VI semiconductors, 12 slopes near 300 K were typically 12% off measurement, mostly too gentle, and 15 zero-point shifts 40% off (most against the values in Miglio et al., arXiv:2011.12765), mostly too large in size, but other crystals may err far more: in LiH the method missed nearly all of the gap's measured fall from 0 to 300 K."}, "notes": ["The phonons were calculated in one supercell, of 80 atoms and with one wave vector for its electrons, and interpolated to a mesh of 16×16×16, with a correction for longer polar waves.", "The thermal expansion is by the quasi-harmonic approximation to first order, in the learned potential PET-MAD, on a structure that the potential relaxed and DFT didn't. Its strains are put on the cell that is given, and DFT gives their effect on the gap.", "Such potentials' expansions are typically 10 to 20% off measurement, and sometimes far more, and they often err on which axis expands more.", "A broadening of the levels by 20 meV leaves the polar phonons' part of the slope unsure by about 20%, and usually too steep.", "r²SCAN puts the empty f bands of La too low, so its conduction edge may have more f character than the real one, and shift differently.", "Each shift, and each change of the cell, is from the static crystal, whose atoms are at rest. A band edge's shift is positive upward in energy. The edges' wave vectors are the ground state's, and a real or warm crystal may order its valleys otherwise. Excitons, spin–orbit coupling and the phonons' anharmonicity are left out.", "Fröhlich's binding, αħω, is what the field of the polar phonons alone would give a carrier at its band edge, and is only for comparison. Its mass is the square of the mean of √m over directions and over the edge's bands, a polar phonon's energy from the edge.", "A band edge's k is in the reciprocal vectors of the cell that is given.", "The remaining notes are on the crystal's structure and ground state.", "The gap in r²SCAN is typically 20 to 30% too narrow, by our tests."], "caution": "Some of these results are doubtful; see the notes after them.", "values": {"slope_at_300_K_meV_per_K": null, "zero_point_shift_meV": null, "shift_at_300_K_meV": null}, "structure": {"cell": {"a": 5.368, "c": 13.11}, "sites": [["La", "6a", 0, 0, 0.25], ["Al", "6b", 0, 0, 0], ["O", "18e", 0.4704, 0, 0.25]], "relaxed_in": "r²SCAN", "starting_structure": "a measured one from the Crystallography Open Database"}, "measured": ["The measured band gap is 5.6 eV, an indirect gap, at room temperature, from Tauc plots, on a single crystal, taken here to be of the form with space group R-3c (Nepomniashchaia et al., Optical Materials Express, 2022).", "A measured gap includes the effects of vibrations and of spin–orbit coupling, which usually narrow it, and an optical one is lower again by the exciton's binding. Where the gap is indirect, a value that isn't said to be direct or indirect may be the lowest direct gap."], "ground_state": {"method": "r²SCAN", "program": "our DFT code", "energy_above_hull_meV_per_atom": 0, "band_gap_eV": 4.38, "magnetic_order": "none"}, "notes_on_the_results": {"notes": ["No value is given.", "In r²SCAN a phonon branch is imaginary or nearly so between the wave vectors that were calculated.", "Either the crystal is close to a distortion or the interpolation fails, and harmonic averages can't be trusted.", "Halving that mesh moves the shifts at 0 and 300 K by 14 and 78 meV, and the slope by 0.32 meV/K, which is too much to trust them.", "The run's numbers follow all the same, and may be far off.", "At a fixed lattice, zero-point motion moves the valence edge (at the zone-boundary point k = (0, 0.5, 1)) by +254 meV and the conduction edge (at Γ) by −161, and so the gap by −415.", "At 300 K these are +278, −284 and −563 meV.", "For comparison, the long-range field of polar phonons alone would bind a hole by 265 meV (α = 3.8, with ⟨√m⟩² = 2 electron masses), and an electron by 163 meV (α = 2.3, with ⟨√m⟩² = 0.75 electron masses).", "That is Fröhlich's αħω, with ε∞ = 4.4, ε₀ = 27.1 and a mean polar phonon of 69 meV.", "The phonons' mean energy is 47 meV.", "The atoms' root mean square displacements along one axis at 0 and 300 K are, in pm: O 5.5 and 9.3; Al 4.1 and 6.3; La 3.2 and 7.1.", "The expansion changes the volume by +0.96% at 0 K and +1.48% at 300 K, by which temperature it has changed a by +0.47% and c by +0.53%.", "That would move the gap by +31 meV at 0 K and +46 meV at 300 K, with a slope of +0.094 meV/K.", "A check by a second learned potential gave no usable result.", "At a fixed lattice, the gap changes by −0.728 meV/K near 300 K.", "With that expansion, which is itself unsure, the gap's shifts at 0 and 300 K would be −384 and −516 meV, with a slope of −0.634 meV/K.", "None of these shifts is settled.", "Some phonons come out imaginary or next to zero from the interpolation, and the imaginary ones are left out.", "In VASP's runs for the vibrations, the gap between the wave vectors of the ground state's edges is 4.38 eV before any shift."]}, "run_times": {"this_property": ["Our DFT code, r²SCAN single point, 5 runs (10 atoms): from 2 s (108 k-points) to 4 s (7×7×7 k-mesh) on 4 vCPUs (AMD EPYC), summing to 18 s.", "Our DFT code, r²SCAN DFPT permittivity and Born charges with their ground state (10 atoms, 108 k-points, 144-point k-mesh for the field's response in a reduced basis): 1.7 min on 4 vCPUs (AMD EPYC).", "The learned potential PET-MAD, relaxation, and quasi-harmonic phonons in supercells (10-atom unit cell): 1.8 min on 4 vCPUs (AMD EPYC).", "Our DFT code, r²SCAN single point with band energies, 7 runs (10 atoms, 108 k-points): from 2 s (bands at 8 k-points) to 5 s (bands at 40 k-points) on 4 vCPUs (AMD EPYC), summing to 22 s.", "The learned potential PET-OMat, relaxation, and quasi-harmonic phonons in supercells (10-atom unit cell): 82 s on 4 vCPUs (AMD EPYC)."]}}